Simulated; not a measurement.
{"formula": "WMnNi6", "space_group": "P4/mmm", "property": "Bader charges", "method": {"name": "r²SCAN, with Bader's analysis of the density", "program": "our DFT code", "known_error": "In our tests on over 100 crystals, our DFT code's and VASP's mean charges of an element differed by 0.01 e in the median, and by about 0.3 e at most, in perchlorates, where our DFT code's match a calculation with all the electrons."}, "notes": ["A Bader charge is not an oxidation state: in a salt it's usually smaller, and in an alloy it also counts how the atoms share the space.", "Our own script averages the atoms' charges, and gives any maximum of the density on a bond between two like atoms of a non-metal or metalloid to those atoms.", "Electrons between the atoms, as in an electride, count as an atom's unless the density has a maximum there.", "The values leave out spin–orbit coupling.", "The remaining notes are on the crystal's structure and ground state.", "r²SCAN can give a metal moments that are too large, or that the real one lacks, and can choose the wrong order."], "structure": {"cell": {"a": 3.584, "c": 7.126}, "sites": [["W", "1a", 0, 0, 0], ["Mn", "1b", 0, 0, 0.5], ["Ni", "1c", 0.5, 0.5, 0], ["Ni", "1d", 0.5, 0.5, 0.5], ["Ni", "4i", 0, 0.5, 0.2461]], "relaxed_in": "r²SCAN", "starting_structure": "a calculated one from the Alexandria database"}, "values": {"mean_charges_e": {"W": 0.85, "Mn": 0.71, "Ni": -0.26}, "mean_basin_volumes_Å3": {"W": 13.2, "Mn": 10.3, "Ni": 11.3}}, "ground_state": {"method": "r²SCAN", "program": "our DFT code", "energy_above_hull_meV_per_atom": 26, "magnetic_order": "antiferromagnetic"}, "run_times": {"this_property": ["Our DFT code, r²SCAN single point with Bader charges (16 atoms, 484 k-points, spin-polarised): 46 s on 16 vCPUs (AMD EPYC)."]}}